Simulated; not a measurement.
{"formula": "HfNiPdPt", "space_group": "Pmmm", "property": "orbital make-up of the electronic states", "method": {"name": "r²SCAN, with Löwdin's projections of the states", "program": "our DFT code", "known_error": "In our tests on 61 crystals, our DFT code and VASP agreed within 0.05 eV on a centre and 1 point on a share nine times in ten, but another choice of orbitals often changes a share by 10 to 60% of itself, and typically moves a centre by 0.1 eV, or by 0.3 for an early metal's d and 0.7 for a metal's p."}, "notes": ["Our DFT code projects the states on free atoms' orbitals, made orthogonal by Löwdin's method, and our own script averages over energy, so counts and shares are approximate.", "A shell's centre is the mean energy of the middle 80% of its filled states, over all its element's atoms, and its marks are the means around their 10% and 90% points. Its count includes its share of the bonds, so a formally empty shell has one too.", "Energies are from the Fermi level, and states are counted down to −12 eV, or −17 for Hf 5d. A shell may have gaps between its marks, so its centre is a mean and needn't be a level. Weight in a distant band can pull a mark far out, and the centre too.", "Densities of states are of both spins, and are converged to about 5%, except beside narrow peaks and in dips. Those at the Fermi level are averaged over about 0.1 eV, so beside a steep edge they take in its tail.", "These states are calculated without spin–orbit coupling, which would split Hf 5d and Pt 5d."], "caution": "Some of these results are doubtful; see the notes after them.", "structure": {"cell": {"a": 3.883, "b": 3.91, "c": 3.928}, "sites": [["Hf", "1a", 0, 0, 0], ["Ni", "1g", 0, 0.5, 0.5], ["Pd", "1d", 0.5, 0, 0.5], ["Pt", "1f", 0.5, 0.5, 0]], "relaxed_in": "r²SCAN", "starting_structure": "a calculated one from the Alexandria database"}, "values": {"filled_shells": {"Hf 5d": {"electrons_per_atom": 2.9, "centre_eV": -4.3, "lower_mark_eV": -6.6, "upper_mark_eV": -1.9}, "Ni 3d": {"electrons_per_atom": 8.9, "centre_eV": -2.31, "lower_mark_eV": -4.1, "upper_mark_eV": -1.4}, "Pd 4d": {"electrons_per_atom": 9.2, "centre_eV": -4.51, "lower_mark_eV": -6.3, "upper_mark_eV": -2.4}, "Pt 5d": {"electrons_per_atom": 8.9, "centre_eV": -4.66, "lower_mark_eV": -6.3, "upper_mark_eV": -2.4}}, "states_at_the_fermi_level_per_eV_per_atom": 0.11, "mean_states_per_eV_per_atom_in_ranges_from_the_fermi_level": {"−1.5 to 0 eV": 0.35, "−0.3 to 0 eV": 0.063, "0 to 0.3 eV": 0.41, "0 to 1.5 eV": 0.99}, "shares_at_the_fermi_level_percent": {"Ni 3d": 19, "Hf 5d": 16, "Pd 4d": 6, "Pt 5d": 6, "the rest": 54}, "states_at_the_fermi_level_per_eV_per_atom_of_its_element": {"Hf 5d": 0.072, "Ni 3d": 0.086, "Pd 4d": 0.027, "Pt 5d": 0.026}}, "ground_state": {"method": "r²SCAN", "program": "our DFT code", "energy_above_hull_meV_per_atom": 28, "magnetic_order": "none"}, "notes_on_the_results": {"notes": ["Within 1.5 eV of the Fermi level the density of states, per eV and atom and averaged over about 0.1 eV, is highest (1.29) at +0.45 eV. Within 1.5 eV of the Fermi level it is lowest (0.034) at −0.50 eV.", "The rest of the states lies in shells that aren't named, such as most elements' outer s, or in no orbital, as between the atoms. At the Fermi level it is so large that the named shells are a poor description. Most metals' empty p shells aren't projected on, so their neighbours' counts and shares take in part of that weight."]}, "run_times": {"this_property": ["Our DFT code, r²SCAN single point with density of states (4 atoms, 9×9×9 k-mesh, 17×17×17 k-mesh for the density of states): 45 s on 4 vCPUs (AMD EPYC)."]}}